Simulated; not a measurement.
{"formula": "Y4ZnSeS2", "space_group": "P2/m", "property": "optical response and colour of a metal", "method": {"name": "r²SCAN", "program": "dft", "known_error": "In our tests on 21 metals, its reflectance near 633 nm missed the measured one by 4 percentage points in the median, but by 19 to 28 in copper, TiN and AuAl₂, and in an earlier test by 38 in VN."}, "notes": ["The spectrum is that of independent particles, without local fields or spin–orbit coupling. The free electrons' damping isn't calculated, but taken as 0.1 eV. The transitions between bands are smeared by 0.1 eV, and their lifetimes, which would smooth peaks and dips, are left out.", "A reflectance is a flat surface's at normal incidence, and the colour is that of its mirror reflection in daylight. They and ε are means over polarisations. The film is free-standing and has that mean ε, and the sunlight is AM1.5G. The sphere is far smaller than the wavelength, and a value for a range is a mean over photon energy.", "The lowest plasmon is taken as the first energy at which ε₁ rises through zero with an ε₂ under 2, or under 5 if that zero is sharp. The strongest peak of energy loss can lie far higher. Over 8 eV ε₁ often grazes zero, so the plasmon can be many eV wide, and another zero could have counted. Its energy hasn't been tested against measurement."], "values": {"unscreened_plasma_energy_of_free_electrons_eV": 2.9, "least_unscreened_plasma_energy_over_polarisations_eV": 2.58, "polarisation_of_plasmon_and_onset": "in the direction in which the crystal conducts best", "lowest_plasmon_eV": 14.93, "interband_onset_eV": null, "reflectance_percent": {"450 nm": 36, "550 nm": 43, "633 nm": 49, "650 nm": 50}, "permittivity_at_633_nm": {"ε1": -2.5, "ε2": 10}, "interband_ε2": {"0.5 eV": 46, "0.75 eV": 25, "1 eV": 24, "1.25 eV": 20, "1.5 eV": 16, "2 eV": 9.6, "3 eV": 5.2, "5 eV": 4.8}, "plasmonic_quality_−ε1/ε2_at_633_nm": 0.25, "colour_CIELAB": {"L*": 72, "a*": 0, "b*": 9, "C*": 9}, "sunlight_absorbed_by_an_opaque_piece_percent": 50, "daylight_through_a_10_nm_film_percent": 44, "width_of_hyperbolic_range_eV": 0.0, "absorption_of_a_small_sphere_in_water_um2_per_um3": {"400 to 700 nm": 31, "700 to 1350 nm": 8.4}, "mean_interband_ε2_from_800_to_2500_nm": 24}, "structure": {"cell": {"a": 7.012, "b": 3.928, "c": 6.995, "beta": 108.59}, "sites": [["Y", "2m", 0.2393, 0, 0.7426], ["Y", "2n", 0.2487, 0.5, 0.2549], ["Zn", "1a", 0, 0, 0], ["Se", "1e", 0.5, 0.5, 0], ["S", "1f", 0, 0.5, 0.5], ["S", "1g", 0.5, 0, 0.5]], "relaxed_in": "r²SCAN", "starting_structure": "a calculated one from the Alexandria database"}, "ground_state": {"method": "r²SCAN", "program": "dft", "energy_above_hull_meV_per_atom": 34, "magnetic_order": "none"}, "notes_on_the_results": {"notes": ["The free electrons' plasma energy is 2.90 eV (3.3 at 45° from a, 2.8 at 26° from c and 2.6 along b). The plasmon is given for light polarised in the direction in which the crystal conducts best. That polarisation's ε₁ first rises through zero at 1.18 eV, but with an ε₂ of 14 that is too damped to count as a plasmon. The lowest zero that is sharp, or has little loss, is the plasmon at 14.93 eV.", "For light polarised in the direction in which the crystal conducts best, the ε₂ of the transitions between bands is already over 1 at 0.3 eV, the lowest energy that is looked at, so no onset is given. A clear window, in which it stays under 1 just above the plasmon, is looked for only where the plasmon lies under 5 eV.", "At 633 nm, depending on the polarisation, the reflectance runs from 44 to 54%, a contrast of 10 points.", "Between 0.5 and 5 eV, a small sphere of it in water absorbs with its most prominent peak at 3.20 eV, where its cross-section for each volume is 43 μm² per μm³ and ε is −0.03 + 5.0i for the polarisation that absorbs most. The sphere's plasmon needs ε₁ near −3.5 and a small ε₂.", "From 0.73 eV to 1.49 eV, ε₁ is negative for one polarisation and positive for another, and that is the widest of several such stretches. But to count as hyperbolic it has to be larger in size than ε₂ in both, and no such range is 0.05 eV wide. Within that stretch it comes nearest at 0.92 eV, where ε is −10 + 15i at 52° from a and 5.9 + 30i along b."]}, "run_times": {"this_property": ["r²SCAN single point with independent-particle optics (8 atoms, 336 k-points, 168-point k-mesh for the optics, 115 bands, k·p interpolation between the k-points): 86 s on 4 vCPUs (AMD EPYC)."]}}